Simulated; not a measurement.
{"formula": "SrAu6InSb2", "space_group": "Cmcm", "property": "electric field gradients and quadrupole couplings", "method": {"name": "r²SCAN", "program": "dft", "known_error": "These runs use's own PAW data, which differ from the ground state's."}, "notes": ["The gradients are for atoms at rest. Vzz is the tensor's principal value of largest size. A coupling is the size of eQVzz/h, for the isotope's tabulated quadrupole moment Q (Stone, IAEA, INDC(NDS)-0833, 2021). A site's number counts its element's sites in the structure's order.", "Spin–orbit coupling is left out, which can move the gradients at and beside Au, In and Sb. In our tests it moved some heavy elements' by next to nothing, and Bi's in Bi₂Se₃ by over half."], "caution": "Some of these results are doubtful; see the notes after them.", "structure": {"cell": {"a": 12.035, "b": 16.353, "c": 4.798}, "sites": [["Sr", "4c", 0, 0.2186, 0.25], ["Au", "8g", 0.1161, 0.4113, 0.25], ["Au", "8g", 0.1767, 0.7342, 0.25], ["Au", "8g", 0.2528, 0.0758, 0.25], ["In", "4c", 0, 0.6008, 0.25], ["Sb", "8g", 0.1496, 0.8955, 0.25]], "relaxed_in": "r²SCAN", "starting_structure": "a calculated one from the Alexandria database"}, "values": {"sites": {"Sr": {"Vzz_1e21_V_per_m2": 2.74, "asymmetry": 0.46, "isotope": "87Sr", "quadrupole_coupling_size_MHz": 20.2, "highest_NQR_line_MHz": 3.31}, "Au1": {"Vzz_1e21_V_per_m2": 25.9, "asymmetry": 0.54, "Vzz_axis": "along b", "isotope": "197Au", "quadrupole_coupling_size_MHz": 343, "highest_NQR_line_MHz": 180}, "Au2": {"Vzz_1e21_V_per_m2": -22.1, "asymmetry": 0.04, "Vzz_axis": "along its bonds to Au and Sb", "isotope": "197Au", "quadrupole_coupling_size_MHz": 292, "highest_NQR_line_MHz": 146}, "Au3": {"Vzz_1e21_V_per_m2": 15.4, "asymmetry": 0.83, "Vzz_axis": "at 14° to its shortest bond (to Au)", "isotope": "197Au", "quadrupole_coupling_size_MHz": 203, "highest_NQR_line_MHz": 113}, "In": {"Vzz_1e21_V_per_m2": 20.1, "asymmetry": 0.57, "isotope": "115In", "quadrupole_coupling_size_MHz": 374, "highest_NQR_line_MHz": 60.8}, "Sb": {"Vzz_1e21_V_per_m2": -10.4, "asymmetry": 0.2, "isotope": "121Sb", "quadrupole_coupling_size_MHz": 137, "highest_NQR_line_MHz": 40.7}}}, "ground_state": {"method": "r²SCAN", "program": "dft", "energy_above_hull_meV_per_atom": 52, "magnetic_order": "none"}, "notes_on_the_results": {"notes": ["By Löwdin's projections in the DFT code, Au1's d orbitals hold 9.70 electrons, and dxy + dx²−y² − (dxz + dyz)/2 − dz² is −0.08, with z along the axis of Vzz; Au2's d orbitals hold 9.72 electrons, and dxy + dx²−y² − (dxz + dyz)/2 − dz² is +0.09, with z along the axis of Vzz; Au3's d orbitals hold 9.69 electrons, and dxy + dx²−y² − (dxz + dyz)/2 − dz² is −0.03, with z along the axis of Vzz. These counts move charge from anions to cations, so they compare only between sites with like neighbours, and to about 0.03 electron. A positive imbalance makes Vzz more positive, but uneven p orbitals, which aren't counted, often outweigh it.", "The gradient at Au1, Au2 and Au3 is less sure than the known error says. Those of linear gold(I) were 11 to 38% too small, and those of square-planar gold(III) up to 1.9 mm/s off, most of all where the measured one is near zero.", "At Sr, In and Sb, a coarser mesh of k-points may change the gradient by up to a quarter, or by 0.04 × 10²¹ V/m² where it is small.", "Where the asymmetry is near 1, Vzz's sign and axis say little."]}, "run_times": {"this_property": ["r²SCAN single point with electric field gradients (20 atoms, 432 k-points): 1.8 min on 16 vCPUs (Intel Xeon).", "r²SCAN single point with electric field gradients on a coarser k-mesh as a check (20 atoms, 180 k-points): 2.8 min on 4 vCPUs (Intel Xeon).", "r²SCAN single point (20 atoms, 180 k-points): 62 s on 16 vCPUs (Intel Xeon).", "Together these used 57 vCPU-minutes."]}}